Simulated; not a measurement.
{"formula": "BaSrCu2Se2F2", "space_group": "P4mm", "property": "point defect", "of": {"defect": "interstitial H"}, "method": {"name": "r²SCAN supercell at one k-point, searched from several starting structures in PBEsol, relaxed in VASP, given its energies by single points in our DFT code, corrected for its size, and set against HSE06's band edges", "program": "VASP 6.6.1 for the supercells' structures, with our DFT code for their energies, our DFT code for the band edges and the permittivity, and pydefect 0.10.1 for the correction", "known_error": "Hydrogen's levels were 0.07 eV from measured ones on average in eight semiconductors; formation energies were 0.5 eV off for Schottky and Frenkel pairs, nearly all in halides, and a like calculation of neutral oxygen vacancies was 0.8 eV off. All those tests but the oxygen vacancies' had VASP's energies for the supercells, and not our DFT code's. The cells weren't relaxed again in our DFT code, which would usually change the energies only slightly."}, "notes": ["Charges from +1 to −1 were calculated, in a supercell of 64 atoms whose images lie 11.7 Å apart. There, at one mean-value k-point, away from Γ, VASP relaxed twelve defect structures with PBEsol, and then, with r²SCAN, the best at each charge that the defect held. A relaxation stops, often at its first step in the second functional, once it is predicted to gain under 4 meV more in the first or 8 meV in the second, and that gain is counted. One that runs out of steps may have up to 50 meV left. The size correction (after Kumagai and Oba) uses a static permittivity of 11.9 to 13.1 by axis.", "H₂ is taken as no richer than at 1000 K and 1 bar, and all else is at 0 K. Steam and hydrogen's other gaseous compounds are counted only as solids at 0 K, so in a crystal that hydrogen reduces easily the true formation energy is higher.", "Only its likeliest places were calculated, so a lower one may have been missed. Only the nearest neighbours are listed, so longer bonds may be left out. HSE06 often makes so wide a gap too narrow, by a few tenths of an eV or, in the widest, by over 2 eV, so levels may lie further from one edge or both than is given, and one just inside the true gap may be missed. The edges' error also passes into the formation energies of charged states, and of those with a shallow or localised carrier.", "The remaining notes are on the crystal's structure and ground state.", "r²SCAN puts Cu's and Ag's filled d levels too high, so such a compound's gap is typically 0.6 to 1.1 eV too narrow, and can close."], "structure": {"cell": {"a": 4.134, "c": 9.022}, "sites": [["Ba", "1a", 0, 0, 0], ["Sr", "1b", 0.5, 0.5, 0.3323], ["Cu", "2c", 0.5, 0, 0.659], ["Se", "1a", 0, 0, 0.501], ["Se", "1b", 0.5, 0.5, 0.8199], ["F", "2c", 0.5, 0, 0.1803]], "relaxed_in": "r²SCAN", "starting_structure": "a calculated one from the Open Quantum Materials Database"}, "values": {"host_band_gap_eV": 2.53, "stable_charges": null, "transition_levels": [{"charges": "+1/0", "above_valence_band_eV": null, "below_conduction_band_eV": null}, {"charges": "0/-1", "above_valence_band_eV": null, "below_conduction_band_eV": null}], "formation_energy_with_fermi_level_at_valence_band_top_eV": {"+1": 1.21, "0": null, "-1": 3.49}, "formation_energy_with_fermi_level_in_mid_gap_eV": null, "growth_for_these_energies": {"favours_the_defect": "most", "chemical_potentials_from_elements_at_0_K_eV": {"H": -0.71}, "in_equilibrium_with": ["H₂ gas at 1000 K and 1 bar"]}, "unpaired_electrons": {"+1": 0, "0": 1, "-1": 0}}, "ground_state": {"method": "r²SCAN", "program": "our DFT code", "energy_above_hull_meV_per_atom": 6, "magnetic_order": "none"}, "notes_on_the_results": {"notes": ["Aligned by the mean electrostatic potential, HSE06's valence-band top lies 0.63 eV below r²SCAN's, and its conduction-band bottom 0.09 eV above r²SCAN's, whose gap is 1.80 eV with the supercell's settings. Unless it is said below, a deep level stays put while those edges move, so its depth changes by that edge's shift.", "The formation energies and levels are from single points in our DFT code with r²SCAN, at the same k-point, on the structures that VASP relaxed: the perfect cell's and the defect's at charges of +1, 0 and −1. The elements' energies are our DFT code's too, as the chemical potentials are. The structures, the spins, the orbitals that decide which states count and the relaxation that follows a capture are VASP's. So are r²SCAN's own gap and band edges above.", "At a charge of +1, it has 1 Se at 1.54 Å. At a charge of 0, with one unpaired electron and 73% of the atoms' spin on four Cu, one H and one Se, it has 4 Cu at 1.82 to 2.09 Å and 1 Sr at 2.36 Å. At a charge of −1, it has 4 Cu at 1.78 to 1.98 Å and 1 Sr at 2.29 Å.", "The following capture's numbers are only for information, and aren't settled, since the energy of one of its two charges isn't. At a charge of −1 the defect can capture a hole from the valence-band top, which frees 1.34 eV. The atoms then move, by 2.6 amu^½ Å in mass-weighted distance, and give 0.33 eV to phonons, so the emission peaks at 1.00 eV. Of that relaxation, 0.18 eV is the correction for the cell's size, mostly for the ions' polarisation beyond it. The motion and its forces are only those within the cell. By the forces that set off that motion, the phonons' mean energy is 58 meV. That makes the band 0.33 eV wide at half its height in the cold, and 0.37 eV at 300 K. The classical barrier to capture and the Huang–Rhys factor are too sensitive to the small forces that were left on the initial structure to be given. Any error in HSE06's gap passes into these energies. Stiff modes rule the phonons' mean energy, so a Huang–Rhys factor made from it would be a lower bound. In our tests in GaN, this method's emission peaks were 0.15 to 0.9 eV too low.", "This method gives each carrier all of its band edge's move from r²SCAN to HSE06, or none of it, though a carrier may really take a part. Carriers that several atoms near the defect share are given none, which may leave the calculated state too low at a charge of 0. So the energy at a charge of 0 turns on that, and isn't settled. That leaves the list of stable charges and the levels (+1/0) and (0/−1) unsettled.", "These numbers aren't settled, and are only for information. The charges that came out stable are +1, 0 and −1. With the Fermi level at the valence-band top, the formation energy came out at 2.15 eV at a charge of 0. Counted from the valence-band top, the runs put the level (+1/0) at 0.95 eV and the level (0/−1) at 1.34 eV. In mid-gap the formation energy came out at 2.15 eV."]}, "run_times": {"this_property": ["Our DFT code, r²SCAN single point (8 atoms, 64 k-points): 7 s on 4 vCPUs (Intel Xeon).", "Our DFT code, HSE06 single point (8 atoms, 64 k-points): 15 s on 16 vCPUs (AMD EPYC).", "Our DFT code, r²SCAN single point with band energies (8 atoms, 128 k-points, bands at 4 k-points): 12 s on 4 vCPUs (Intel Xeon).", "Our DFT code, r²SCAN DFPT Γ-point phonons, permittivity and Born charges with their ground state (8 atoms, 100 k-points, further k-points of its own for the field's response): 36 s on 16 vCPUs (AMD EPYC).", "pydefect, finite-size charge corrections, 13 runs: 2 to 3 s each on 4 vCPUs, summing to 28 s.", "Our DFT code, r²SCAN single point, 4 runs (1 k-point): from 38 s (65 atoms, charged cell) to 1.8 min (64 atoms) on 4 vCPUs (Intel Xeon), summing to 4.6 min.", "Its runs, timed or not, include those on the perfect crystal, and any on an element, but not those behind its hull of competing phases."]}}